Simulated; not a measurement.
{"formula": "Mn3Al10", "space_group": "P6_3/mmc", "property": "Bader charges", "method": {"name": "r²SCAN, with Bader's analysis of the density", "program": "our DFT code", "known_error": "In our tests on over 100 crystals, our DFT code's and VASP's mean charges of an element differed by 0.01 e in the median, and by about 0.3 e at most, in perchlorates, where our DFT code's match a calculation with all the electrons."}, "notes": ["Sites are numbered by element in the order of the structure's list, and are given only where an element's atoms differ by 0.05 e or more.", "A Bader charge is not an oxidation state: in a salt it's usually smaller, and in an alloy it also counts how the atoms share the space.", "Our own script averages the atoms' charges, and gives any maximum of the density on a bond between two like atoms of a non-metal or metalloid to those atoms.", "Electrons between the atoms, as in an electride, count as an atom's unless the density has a maximum there.", "The remaining notes are on the crystal's structure and ground state.", "r²SCAN can give a metal moments that are too large, or that the real one lacks, and can choose the wrong order."], "structure": {"cell": {"a": 7.517, "c": 7.863}, "sites": [["Mn", "6h", 0.1173, 0.2346, 0.25], ["Al", "2a", 0, 0, 0], ["Al", "6h", 0.4574, 0.9148, 0.25], ["Al", "12k", 0.2041, 0.4082, 0.5632]], "relaxed_in": "r²SCAN", "starting_structure": "a calculated one from the Materials Project"}, "values": {"mean_charges_e": {"Mn": -2.09, "Al": 0.63}, "charges_of_unlike_sites_e": {"Al1": 0.87, "Al2": 0.74, "Al3": 0.53}, "mean_basin_volumes_Å3": {"Mn": 20.9, "Al": 13.0}}, "ground_state": {"method": "r²SCAN", "program": "our DFT code", "energy_above_hull_meV_per_atom": 0, "magnetic_order": "antiferromagnetic"}, "run_times": {"this_property": ["Our DFT code, r²SCAN single point with Bader charges (26 atoms, 7×7×7 k-mesh, spin-polarised): 1.8 min on 16 vCPUs (AMD EPYC)."]}}